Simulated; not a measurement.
{"formula": "CuTaF6", "space_group": "C2/m", "property": "effective masses", "method": {"name": "r²SCAN+rVV10 without spin–orbit coupling or phonons, as the bare bands' conductivity masses, averaged over each edge's carriers at 300 K", "program": "The DFT code and BoltzTraP2 26.3.1"}, "notes": ["A carrier's mass is the harmonic mean over directions.", "The distance to the next band is the least at one k-point, among the states within 0.1 eV of the edge.", "Spin–orbit coupling on its heavy atoms can change the masses markedly.", "Coordinates of k are in the reciprocal axes of the conventional cell.", "The remaining notes are on the crystal's structure and ground state.", "r²SCAN+rVV10 puts Cu's and Ag's filled d levels too high, so such a compound's gap is typically 1 to 2 eV too narrow, and can close.", "With spin–orbit coupling a gap in r²SCAN+rVV10 is usually too narrow, so it needn't be nearer the real one than the gap without."], "caution": "Some of these results are doubtful; see the notes after them.", "values": {"electron_mass_mₑ": 5.4, "electron_masses_by_direction_mₑ": {"at 2° from [10−1]": 2.9, "along b": 8.1, "at 7° from [101]": 12}, "electron_density_of_states_mass_mₑ": 8.8, "effective_density_of_conduction_states_at_300_K_per_cm3": 6.5e+20, "conduction_bottom_at": "zone-boundary point k = (0.5, 0.5, 0)", "distance_to_the_next_conduction_band_eV": 0.04, "hole_mass_mₑ": 5.1, "hole_masses_by_direction_mₑ": {"at 11° from [10−1]": 3.0, "at 16° from [101]": 4.6, "along b": 25}, "hole_density_of_states_mass_mₑ": 7.5, "effective_density_of_valence_states_at_300_K_per_cm3": 5.1e+20, "valence_top_at": "zone-boundary point k = (0, 1, 0.5)", "distance_to_the_next_valence_band_eV": 0.43}, "structure": {"cell": {"a": 5.385, "b": 8.102, "c": 4.938, "beta": 94.22}, "sites": [["Cu", "2a", 0, 0, 0], ["Ta", "2d", 0, 0.5, 0.5], ["F", "4i", 0.2083, 0, 0.7049], ["F", "8j", 0.1509, 0.338, 0.7366]], "relaxed_in": "r²SCAN+rVV10", "starting_structure": "a calculated one from the Alexandria database"}, "ground_state": {"method": "r²SCAN+rVV10", "program": "dft", "energy_above_hull_meV_per_atom": 91, "magnetic_order": "none"}, "notes_on_the_results": {"notes": ["The gap of these bands, 1.78 eV, is well under HSE06's with spin–orbit coupling, 3.21, so their edges may be other states than the real ones, or have other shapes.", "The remaining notes are on the crystal's structure and ground state.", "Another structure of this formula, one built by analogy with a form of AgTaF₆, in space group P4_2/mcm, lies 11 meV per atom below the crystal."], "on_the_method": {"known_error": "We have no test on bands as narrow as its electrons' and holes', whose masses depend strongly on the functional, and whose real carriers often hop as small polarons."}}, "run_times": {"this_property": ["r²SCAN+rVV10 single point with band energies (8 atoms, 84 k-points, bands at 149 k-points): 15 s on 4 vCPUs (AMD EPYC).", "r²SCAN+rVV10 single point with band energies, 3 runs (8 atoms, 84 k-points): from 7 s (bands at 292 k-points) to 10 s (bands at 320 k-points) on 16 vCPUs (AMD EPYC), summing to 24 s.", "BoltzTraP2, band interpolation and Boltzmann transport (8 atoms, 4 bands, 405 irreducible k-points): 5 s on 4 vCPUs (AMD EPYC).", "Together these used 7.7 vCPU-minutes."]}}